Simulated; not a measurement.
{"formula": "SrAg2S2", "space_group": "I4_1/amd", "property": "spin–orbit splittings at the band edges", "method": {"name": "r²SCAN with spin–orbit coupling", "program": "dft", "known_error": "In our tests on 11 semiconductors with no atom heavier than tellurium, r²SCAN's split-off energies were typically 5% under the measured ones (in Carrier and Wei, arXiv:cond-mat/0403409), while its gaps are usually too narrow, and its spin splittings have had only one test against measurement (Sakano et al., arXiv:1205.3005)."}, "notes": ["The bands, and so the gap, were made self-consistent with spin–orbit coupling, with no atom moved.", "The crystal has an inversion, which with time reversal keeps every level twofold, so no band's spins are split.", "The remaining notes are on the crystal's structure and ground state.", "r²SCAN puts Cu's and Ag's filled d levels too high, so such a compound's gap is typically 0.6 to 1.1 eV too narrow, and can close."], "structure": {"origin_choice": 2, "cell": {"a": 6.1, "c": 12.837}, "sites": [["Ag", "8c", 0, 0, 0], ["Sr", "4b", 0, 0.25, 0.375], ["S", "8e", 0, 0.25, 0.1432]], "relaxed_in": "r²SCAN", "starting_structure": "a calculated one, made by putting other elements into a structure from the Materials Project or the Crystallography Open Database and relaxing it with the learned potential PET-OMat"}, "values": {"r²SCAN_gap_without_the_coupling_eV": 2.49, "r²SCAN_gap_with_the_coupling_eV": 2.45, "valence_top_at": "Γ", "conduction_bottom_at": "Γ", "valence_spin_splitting_meV": 0, "valence_spin_splitting_coefficient_α_eV_Å": 0, "conduction_spin_splitting_meV": 0, "conduction_spin_splitting_coefficient_α_eV_Å": 0}, "ground_state": {"method": "r²SCAN", "program": "dft", "energy_above_hull_meV_per_atom": 5, "magnetic_order": "none"}, "notes_on_the_results": {"notes": ["Without the coupling, neither edge is a threefold level that lies clear of the other bands, so no split-off energy is given."]}, "run_times": {"this_property": ["r²SCAN+SOC single point with band energies (10 atoms, 36 k-points, with a search for the band edges over many further k-points): 10 s on 16 vCPUs (AMD EPYC)."]}}